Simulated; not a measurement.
{"formula": "LaGaO3", "space_group": "Pnma", "property": "relaxed structure and ground state", "method": {"name": "vdW-DF2", "program": "VASP 6.6.1", "in_general": "The crystal is relaxed with density functional theory in VASP, a plane-wave PAW code, using vdW-DF2, a nonlocal van der Waals functional, with spin. DFT starts from a learned potential's guess (PET-MAD or PET-OMat) where that lies near the starting structure, and from the starting structure too where the guess goes far. A few collinear magnetic orders are tried wherever a moment survives, and the relaxation keeps the starting symmetry unless such an order lowers it. All this is at 0 K, for perfectly ordered crystals, without zero-point energy, spin–orbit coupling or a Hubbard U. VASP gives the energies, forces and stresses, and our own optimiser moves the atoms and the cell, with the stress corrected for the finite cutoff."}, "values": {"volume_Å3_per_atom": 13.01, "density_g_per_cm3": 6.55, "formation_energy_eV_per_atom": -2.871, "band_gap_eV": 2.73, "least_direct_gap_eV": 2.81, "magnetic_order": "none"}, "structure": {"cell": {"a": 5.713, "b": 8.038, "c": 5.668}, "sites": [["La", "4c", 0.0365, 0.25, 0.4926], ["Ga", "4a", 0, 0, 0], ["O", "4c", -0.0176, 0.25, 0.9218], ["O", "8d", 0.212, 0.5417, 0.7127]], "relaxed_in": "vdW-DF2", "starting_structure": "a measured one from the Crystallography Open Database", "before_relaxation": {"space_group": "Pnma", "cell": {"a": 5.49, "b": 7.771, "c": 5.523}, "sites": [["La", "4c", 0.0175, 0.25, 0.4964], ["Ga", "4a", 0, 0, 0], ["O", "4c", 0.005, 0.25, 0.9335], ["O", "8d", 0.219, 0.5371, 0.72]]}}, "measured": ["Measured at an unlisted temperature: a = 5.490 Å, b = 7.771 Å and c = 5.523 Å (Vasylechko et al., Materials Research Bulletin 35, 333, 2000; COD 1526869). The relaxed volume is 10.5% larger. In the measured cell, the relaxed fractional coordinates put every atom within 0.14 Å of its measured place."], "notes_on_the_results": {"notes": ["Relaxed LaGaO₃: space group Pnma, 20 atoms in the primitive cell, 13.01 Å³ per atom, 6.55 g/cm³", "Neighbours: La has 10 O (8 at 2.45 to 2.84 and 2 at 3.20 to 3.25 Å) [2 more O at 3.42 Å]. Ga has 6 O (4 at 2.06 and 2 at 2.07 Å) [GaO₆ octahedron]. O1 has 2 Ga at 2.06 Å (155° apart) and 4 La (2 at 2.45 to 2.59 and 2 at 3.20 to 3.25 Å). O2 has 2 Ga at 2.06 and 2.07 Å (155° apart) and 3 La (1 at 2.48, 1 at 2.72 and 1 at 2.84 Å). The shortest La–Ga distance is 3.32 Å and La–La 3.96 Å.", "Formation energy: −2.871 eV per atom, from double hcp La (space group P6_3/mmc), α-Ga (space group Cmce) and O₂ molecules.", "Magnetism: no moments survive from a start with parallel spins.", "Band gap (vdW-DF2): 2.73 eV, indirect, from the zone-boundary point k = (0.5, 0, 0.5) to Γ. The least direct gap is 2.81 eV, at Γ. Here k is in the reciprocal axes of the conventional cell."]}, "run_times": {"this_calculation": ["VASP, vdW-DF2 single point, 2 runs (20 atoms): 97 s (72 k-points) and 1.7 min (24 k-points, spin-polarised, light settings) on 32 vCPUs (AMD EPYC).", "The learned potential PET-OMat, finite-difference Hessian to precondition DFT's relaxation (20 atoms): 11 s on 4 vCPUs (Intel Xeon).", "VASP, vdW-DF2 relaxation (20 atoms, 24 k-points, 8 steps): 9.9 min on 32 vCPUs (AMD EPYC).", "VASP, vdW-DF2 single point with band energies (20 atoms, 36 k-points, bands at 87 k-points): 3.6 min on 32 vCPUs (AMD EPYC).", "Together these used 9.0 vCPU-hours."]}}